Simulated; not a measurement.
{"formula": "Ti3Ni3Pd", "space_group": "P6_3/m", "property": "electric field gradients and quadrupole couplings", "method": {"name": "r²SCAN", "program": "our DFT code", "known_error": "In our tests on 74 crystals, 83 quadrupole couplings of various elements lay typically 10% from the measured ones, and within 25% four times in five, though small ones can be far off."}, "notes": ["The gradients are for atoms at rest. Vzz is the tensor's principal value of largest size. A coupling is the size of eQVzz/h, for the isotope's tabulated quadrupole moment Q (Stone, IAEA, INDC(NDS)-0833, 2021).", "The gradient at Pd is what is left of large parts that cancel. In our repeats of gradients over 0.3 × 10²¹ V/m² that passed our other checks, our DFT code's and VASP's sizes differed by over a quarter at 3 of 36 sites of Pd and 12 of 55 of Pt.", "The gradient at Ni is less sure than the known error says. In our repeats of gradients over 0.3 × 10²¹ V/m² that passed our other checks, our DFT code's and VASP's sizes differed by over a quarter at 17 of 48 sites of Ni and 12 of 44 of Ir, against 4% of all others."], "caution": "Some of these results are doubtful; see the notes after them.", "values": {"sites": {"Ti": {"Vzz_1e21_V_per_m2": 1.48, "asymmetry": 0.4, "Vzz_axis": "at right angles to c", "isotope": "49Ti", "quadrupole_coupling_size_MHz": 8.83, "highest_NQR_line_MHz": 1.86}, "Ni": {"Vzz_1e21_V_per_m2": 6.0, "asymmetry": 0.42, "isotope": "61Ni", "quadrupole_coupling_size_MHz": 23.5, "highest_NQR_line_MHz": 12.1}, "Pd": {"Vzz_1e21_V_per_m2": -4.83, "asymmetry": 0.0, "isotope": "105Pd", "quadrupole_coupling_size_MHz": 77.1, "highest_NQR_line_MHz": 23.1}}}, "structure": {"cell": {"a": 7.084, "c": 4.349}, "sites": [["Ti", "6h", 0.429, 0.0873, 0.25], ["Ni", "6h", 0.0395, 0.8179, 0.25], ["Pd", "2c", "1/3", "2/3", 0.25]], "relaxed_in": "r²SCAN", "starting_structure": "a calculated one from the Alexandria database"}, "ground_state": {"method": "r²SCAN", "program": "our DFT code", "energy_above_hull_meV_per_atom": 86, "magnetic_order": "none"}, "notes_on_the_results": {"notes": ["At Ni and Pd, a coarser mesh of k-points may change the gradient by up to a quarter, or by 0.04 × 10²¹ V/m² where it is small."]}, "run_times": {"this_property": ["Our DFT code, r²SCAN single point with electric field gradients, 2 runs (14 atoms): 13 s (588 k-points) and 24 s (1,215 k-points) on 16 vCPUs (Intel Xeon)."]}}